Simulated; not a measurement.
{"formula": "Tl3TaS4", "space_group": "I-43m", "property": "barrier to an ion's migration", "of": {"ion": "S", "charge": -2, "mechanism": "vacancy", "path": "the easiest"}, "method": {"name": "a search for hops in the learned potential PET-MAD, which gave no path to be calculated in r²SCAN+rVV10", "program": "UPET 0.3.1 and ASE 3.30", "known_error": "For doubly charged ions in crystals without moments we have compared only four barriers with measurements, which plain r²SCAN missed by 0.1 to 0.3 eV, three of them too low."}, "notes": ["Within one search, any second potential only recalculates the energies, with no atom moved, and its figures aren't given here.", "The values leave out spin–orbit coupling.", "The remaining notes are on the crystal's structure and ground state.", "The gap in r²SCAN+rVV10 is typically 20 to 30% too narrow, by our tests.", "With spin–orbit coupling a gap in r²SCAN+rVV10 is usually too narrow, so it needn't be nearer the real one than the gap without."], "structure": {"cell": {"a": 7.652}, "sites": [["Tl", "6b", 0, 0.5, 0.5], ["Ta", "2a", 0, 0, 0], ["S", "8c", 0.1718, 0.1718, 0.1718]], "relaxed_in": "r²SCAN+rVV10", "starting_structure": "a measured one from the Crystallography Open Database"}, "values": {"barrier_eV": null}, "ground_state": {"method": "r²SCAN+rVV10", "program": "dft", "energy_above_hull_meV_per_atom": 0, "magnetic_order": "none"}, "notes_on_the_results": {"notes": ["No barrier is given, since in the learned potential PET-MAD the atoms round the vacancy rearrange too far for it to be followed from site to site. That rests on structures that the potential relaxed and DFT didn't."]}, "run_times": {"this_property": ["The learned potential PET-MAD, relaxations and nudged elastic bands for a vacancy's hops, unfinished (63 atoms): 36 s on 16 vCPUs (Intel Xeon)."]}}